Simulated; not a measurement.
{"formula": "CuZn7", "space_group": "Fm-3m", "property": "orbital make-up of the electronic states", "method": {"name": "r²SCAN, with Löwdin's projections of the states", "program": "our DFT code", "known_error": "In our tests on 61 crystals, our DFT code and VASP agreed within 0.05 eV on a centre and 1 point on a share nine times in ten, but another choice of orbitals often changes a share by 10 to 60% of itself, and typically moves a centre by 0.1 eV, or by 0.3 for an early metal's d and 0.7 for a metal's p."}, "notes": ["Our DFT code projects the states on free atoms' orbitals, made orthogonal by Löwdin's method, and our own script averages over energy, so counts and shares are approximate.", "A shell's centre is the mean energy of the middle 80% of its filled states, over all its element's atoms, and its marks are the means around their 10% and 90% points. Its count includes its share of the bonds, so a formally empty shell has one too.", "In our tests against measurement (in arXiv:1505.05245 and arXiv:2007.11150), r²SCAN put the d states of Zn and Cd 1.6 to 3.2 eV too high.", "Energies are from the Fermi level, and states are counted down to −12 eV, or −17 for Zn 3d. A shell may have gaps between its marks, so its centre is a mean and needn't be a level. Weight in a distant band can pull a mark far out, and the centre too.", "Densities of states are of both spins, and are converged to about 5%, except beside narrow peaks and in dips. Those at the Fermi level are averaged over about 0.1 eV, so beside a steep edge they take in its tail."], "caution": "Some of these results are doubtful; see the notes after them.", "structure": {"cell": {"a": 7.587}, "sites": [["Cu", "4a", 0, 0, 0], ["Zn", "4b", 0.5, 0.5, 0.5], ["Zn", "24d", 0, 0.25, 0.25]], "relaxed_in": "r²SCAN", "starting_structure": "a calculated one from the Alexandria database"}, "values": {"filled_shells": {"Cu 3d": {"electrons_per_atom": 9.8, "centre_eV": -3.59, "lower_mark_eV": -4.4, "upper_mark_eV": -2.8}, "Zn 3d": {"electrons_per_atom": 10.0, "centre_eV": -8.1, "lower_mark_eV": -8.8, "upper_mark_eV": -7.5}}, "states_at_the_fermi_level_per_eV_per_atom": 0.3, "mean_states_per_eV_per_atom_in_ranges_from_the_fermi_level": {"−1.5 to 0 eV": 0.25, "−0.3 to 0 eV": 0.27, "0 to 0.3 eV": 0.3, "0 to 1.5 eV": 0.28}, "shares_at_the_fermi_level_percent": {"Cu 3d": 4, "Zn 3d": 3, "the rest": 93}, "states_at_the_fermi_level_per_eV_per_atom_of_its_element": {"Cu 3d": 0.11, "Zn 3d": 0.011}}, "ground_state": {"method": "r²SCAN", "program": "our DFT code", "energy_above_hull_meV_per_atom": 55, "magnetic_order": "none"}, "notes_on_the_results": {"notes": ["Within 1.5 eV of the Fermi level the density of states, per eV and atom and averaged over about 0.1 eV, is highest (0.30) at +0.20 eV. Within 1.5 eV of the Fermi level it is lowest (0.22) at −0.70 eV.", "The rest of the states lies in shells that aren't named, such as most elements' outer s, or in no orbital, as between the atoms. At the Fermi level it is so large that the named shells are a poor description. Most metals' empty p shells aren't projected on, so their neighbours' counts and shares take in part of that weight.", "The remaining notes are on the crystal's structure and ground state.", "The crystal lies 55 meV per atom above another structure of this formula, one from Alexandria in space group P-6m2."]}, "run_times": {"this_property": ["Our DFT code, r²SCAN single point with density of states (8 atoms, 8×8×8 k-mesh, 15×15×15 k-mesh for the density of states): 24 s on 4 vCPUs (Intel Xeon)."]}}